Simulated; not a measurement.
{"formula": "In7GaP8", "space_group": "F-43m", "property": "point defect", "of": {"defect": "Ga vacancy"}, "method": {"name": "HSE06 supercell at one k-point, with the atoms held where r²SCAN+rVV10 left them after a search in PBEsol, and corrected for its size", "program": "VASP 6.6.1, with our DFT code for the band gap and the permittivities, and pydefect 0.10.1 for the correction", "known_error": "This sort of defect wasn't checked systematically, but donors' levels deeper than 0.1 eV were 0.3 eV from measured ones on average, and anion vacancies' 0.5 eV."}, "notes": ["Charges from +1 to −3 were calculated, in a supercell of 64 atoms whose images lie 11.7 Å apart. There, at one mean-value k-point, away from Γ, VASP relaxed 24 defect structures with PBEsol, and then, with r²SCAN+rVV10, the best at each charge that the defect held. A relaxation stops, often at its first step in the second functional, once it is predicted to gain under 4 meV more in the first or 8 meV in the second, and that gain is counted. One that runs out of steps may have up to 50 meV left. The size correction (after Kumagai and Oba) uses a static permittivity of 12.5.", "At a charge of −1 or above, the vacancy's holes can bond the anions around it in many ways. So further starting structures brought those anions together, or moved one towards the empty site. The most promising new structures, if any, were also relaxed in r²SCAN+rVV10, and count where it finds them clearly lower. A still lower one isn't ruled out."], "caution": "Some of these results are doubtful; see the notes after them.", "structure": {"cell": {"a": 11.661}, "sites": [["In", "4a", 0, 0, 0], ["In", "24g", 0.0004, 0.25, 0.25], ["Ga", "4b", 0.5, 0.5, 0.5], ["P", "16e", 0.3804, 0.3804, 0.3804], ["P", "16e", 0.875, 0.875, 0.875]], "relaxed_in": "r²SCAN+rVV10", "starting_structure": "an ordered model of a disordered alloy, made by putting other elements into a structure from the Materials Project or the Crystallography Open Database and relaxing it with the learned potential PET-OMat"}, "values": {"host_band_gap_eV": 1.41, "stable_charges": [1, -3], "further_charges_may_be_stable": true, "transition_levels": [{"charges": "+1/-3", "above_valence_band_eV": 1.09, "below_conduction_band_eV": 0.32}]}, "ground_state": {"method": "r²SCAN+rVV10", "program": "our DFT code", "energy_above_hull_meV_per_atom": 14, "magnetic_order": "none"}, "notes_on_the_results": {"notes": ["VASP then ran HSE06 on five of the defect's structures and on the perfect cell, with the atoms held. Those are the states that were stable in r²SCAN or might become so, and the hybrid hasn't tested any other charge. The valence-band top is the perfect cell's highest level, moved by r²SCAN's step from its k-point to the true top, and the gap of 1.4 eV is HSE06's by our DFT code.", "A hybrid can put a charge's structures and spins in another order than r²SCAN+rVV10 does, and tends to favour bonds between anions. So any other one that r²SCAN+rVV10 had relaxed was to be repeated too, if by r²SCAN+rVV10's differences of energy it would come within 0.2 eV of being stable in HSE06, or within 0.8 eV where it has more such bonds than r²SCAN+rVV10's choice. That added one run, at a charge of −1, but that changes none of the stable states.", "As the Fermi level rises through the gap, the defect's charge goes from +1 to −3. (+1/−3) lies 1.09 eV above the valence-band top and 0.32 eV below the conduction-band bottom. It takes more than one electron at once (negative U), and there the charge 0 lies 0.30 eV higher, −1 lies 0.42 eV higher and −2 lies 0.22 eV higher.", "At a charge of −3, its 4 nearest P (at first 2.41 Å away) move about 0.15 Å inwards. At a charge of +1, one P atom nearby moves 2.5 Å, into the empty site, and then has 3 P at 2.28 Å.", "No charge more positive than +1 was calculated, though one was stable low in the gap for most such vacancies that we took further, so a level may be missing. At a charge of +1 it has in effect become P on Ga's site beside a vacancy of P. No barrier to that change was calculated, so a plain vacancy may persist, with other levels. Only the nearest neighbours are listed, so longer bonds may be left out.", "The study in r²SCAN has these doubts, which the hybrid hasn't tested. With the Fermi level at the valence-band top, In on Ga's site and a distant vacancy of In together may cost less, so there this vacancy may turn into such a pair.", "Separate calculations, on this crystal or similar ones, suggest that, at a charge of +1, 0 or −1, the vacancy may have a lower structure than this search found. So a level may be off by some tenths of an eV. The values and notes are for the structures that were found, which may persist behind a barrier that wasn't calculated.", "The remaining notes are on the crystal's structure and ground state.", "At its size, the gap in r²SCAN+rVV10 is typically 20 to 40% too narrow, by our tests, and can be under half the real one."]}, "run_times": {"this_property": ["Our DFT code, r²SCAN single point, 2 runs (16 atoms): 5 s (3×3×3 k-mesh) and 8 s (5×5×5 k-mesh) on 4 vCPUs (AMD EPYC).", "Our DFT code, r²SCAN single point with band energies, 3 runs (16 atoms): from 6 s (3×3×3 k-mesh, bands at 2 k-points) to 12 s (3×3×3 k-mesh, bands at 22 k-points) on 4 vCPUs (AMD EPYC), summing to 28 s.", "Our DFT code, HSE06 single point (16 atoms, 4×4×4 k-mesh): 46 s on 16 vCPUs (AMD EPYC).", "Our DFT code, r²SCAN DFPT Γ-point phonons, permittivity and Born charges with their ground state (16 atoms, 4×4×4 k-mesh, 6×6×6 k-mesh for the density and further k-points of its own for the field's response): 83 s on 16 vCPUs (AMD EPYC).", "pydefect, finite-size charge corrections, 29 runs: 2 to 3 s each on 4 vCPUs, summing to 62 s.", "Its runs, timed or not, include those on the perfect crystal, and the semilocal search for the defect's structures."]}}